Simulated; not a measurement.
{"formula": "MgHgCd2S4", "space_group": "I-42m", "property": "point defect", "of": {"defect": "S vacancy"}, "method": {"name": "HSE06 supercell at one k-point, with the atoms held where r²SCAN+rVV10 left them after a search in PBEsol, and corrected for its size", "program": "VASP 6.6.1, with our DFT code for the band gap and the permittivities, and pydefect 0.10.1 for the correction", "known_error": "Seven anion vacancies' levels were 0.5 eV from measured ones on average."}, "notes": ["Charges from +2 to −2 were calculated, in a supercell of 48 atoms whose images lie 10.9 Å apart. There, at one mean-value k-point, away from Γ, VASP relaxed 14 defect structures with PBEsol, and then, with r²SCAN+rVV10, the best at each charge that the defect held. A relaxation stops, often at its first step in the second functional, once it is predicted to gain under 4 meV more in the first or 8 meV in the second, and that gain is counted. One that runs out of steps may have up to 50 meV left. The size correction (after Kumagai and Oba) uses a static permittivity of 9.7 to 10.7 by axis.", "VASP then ran HSE06 on four of the defect's structures and on the perfect cell, with the atoms held. Those are the states that were stable in r²SCAN or might become so, and the hybrid hasn't tested any other charge. The valence-band top is the perfect cell's highest level, moved by r²SCAN's step from its k-point to the true top, and the gap of 2.2 eV is HSE06's by our DFT code. These values leave out spin–orbit coupling, which hardly changes the ground state's gap.", "Only the nearest neighbours are listed, so longer bonds may be left out.", "The remaining notes are on the crystal's structure and ground state.", "The gap in r²SCAN+rVV10 is typically 20 to 30% too narrow, by our tests."], "structure": {"cell": {"a": 5.8, "c": 11.644}, "sites": [["Mg", "2a", 0, 0, 0], ["Hg", "2b", 0, 0, 0.5], ["Cd", "4d", 0, 0.5, 0.25], ["S", "8i", 0.2409, 0.2409, 0.1227]], "relaxed_in": "r²SCAN+rVV10", "starting_structure": "a calculated one from the Alexandria database"}, "values": {"host_band_gap_eV": 2.21, "stable_charges": [2, 0], "transition_levels": [{"charges": "+2/0", "above_valence_band_eV": 1.27, "below_conduction_band_eV": 0.95}]}, "ground_state": {"method": "r²SCAN+rVV10", "program": "our DFT code", "energy_above_hull_meV_per_atom": 29, "magnetic_order": "none"}, "notes_on_the_results": {"notes": ["As the Fermi level rises through the gap, the defect's charge goes from +2 to 0. (+2/0) lies 1.27 eV above the valence-band top and 0.95 eV below the conduction-band bottom. It takes more than one electron at once (negative U), and there the charge +1 lies 0.58 eV higher. No negative state was found to be stable in the gap.", "Counting from the valence-band top, the study from r²SCAN+rVV10's energies, in the same gap, has (+2/0) at 1.00 eV.", "At a charge of +2, its nearest Mg (at first 2.44 Å away) moves about 0.6 Å outwards, its 2 nearest Cd (at first 2.53 Å away) move about 0.6 Å outwards, and its nearest Hg (at first 2.56 Å away) moves about 0.6 Å outwards. At a charge of 0, one Hg atom nearby moves 1.1 Å towards the site, and then has 3 S at 2.85 to 2.91 Å and 2 Cd at 2.92 to 3.00 Å."]}, "run_times": {"this_property": ["Our DFT code, r²SCAN single point, 2 runs (8 atoms): 6 s (75 k-points) and 14 s (200 k-points) on 4 vCPUs (Intel Xeon 6975P-C).", "Our DFT code, r²SCAN single point with band energies, 3 runs (8 atoms): from 8 s (75 k-points, bands at 3 k-points) to 12 s (75 k-points, bands at 49 k-points) on 4 vCPUs, summing to 30 s.", "Our DFT code, HSE06 single point (8 atoms, 75 k-points): 26 s on 16 vCPUs (AMD EPYC).", "Our DFT code, r²SCAN DFPT Γ-point phonons, permittivity and Born charges with their ground state (8 atoms, 75 k-points, further k-points of its own for the field's response): 33 s on 16 vCPUs (AMD EPYC).", "pydefect, finite-size charge corrections, 21 runs: 2 to 5 s each on 4 vCPUs, summing to 56 s.", "Its runs, timed or not, include those on the perfect crystal, and the semilocal search for the defect's structures."]}}